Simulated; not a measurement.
{"formula": "NaCdAs", "space_group": "Pnma", "property": "band gap under pressure", "method": {"name": "r²SCAN, from cells of slightly less and more volume with the shape and atoms relaxed, at 0 K", "program": "dft", "known_error": "In our tests of r²SCAN on nine mostly stiff crystals without moments, the gap's dE/d ln V was on average 1.0 eV from the measured one and its dE/dP 7 meV per GPa, though a soft crystal's error per GPa can be many times that."}, "caution": "The crystal's structure or ground state is in some doubt; see the notes after the results.", "values": {"gap_slope_with_pressure_meV_per_GPa": 69.4, "gap_slope_with_log_volume_eV": -3.03, "least_direct_gap_slope_with_log_volume_eV": -3.03, "hydrostatic_bulk_modulus_GPa": 43.7}, "structure": {"cell": {"a": 7.549, "b": 4.461, "c": 8.071}, "sites": [["Na", "4c", 0.018, 0.25, 0.1741], ["Cd", "4c", 0.1507, 0.25, 0.5749], ["As", "4c", 0.2782, 0.25, 0.8912]], "relaxed_in": "r²SCAN", "starting_structure": "a measured one from the Crystallography Open Database"}, "ground_state": {"method": "r²SCAN", "program": "dft", "energy_above_hull_meV_per_atom": 0, "band_gap_eV": 0.09, "magnetic_order": "none"}, "notes_on_the_results": {"notes": ["With 1% less and more volume (steps of 0.01 in ln V), and the shape and atoms relaxed, the pressure changes by +0.45 and −0.43 GPa, which is a bulk modulus of 43.7 GPa. Each 1% of volume changes a by 0.46%, b by 0.33% and c by 0.21%.", "The r²SCAN gap changes by +30 meV when squeezed and by −30 meV when stretched, so dE/d ln V is −3.03 eV and dE/dP is 69.4 meV per GPa.", "The gap stays direct, so the least direct gap has nearly the same slope.", "The remaining notes are on the crystal's structure and ground state.", "Learned potentials relaxed some other structures of this formula and put them higher, and DFT didn't calculate them, so one may still be lower.", "In r²SCAN, a gap as narrow as this crystal's is often half the real one, or less."]}, "run_times": {"this_property": ["r²SCAN relaxation in a fixed cell, 6 runs (12 atoms, 320 k-points): from 10 s (2 steps) to 48 s (3 steps) on 16 vCPUs (AMD EPYC), summing to 2.3 min.", "r²SCAN single point with band energies, 3 runs (12 atoms): from 12 s (168 k-points, bands at 174 k-points) to 16 s (168 k-points, bands at 170 k-points) on 16 vCPUs (AMD EPYC), summing to 43 s.", "Together these used 48 vCPU-minutes."]}}